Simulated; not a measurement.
{"formula": "Ti9GaAl2", "space_group": "P4/mmm", "property": "optical response and colour of a metal", "method": {"name": "r²SCAN", "program": "dft", "known_error": "In our tests on 21 metals, its reflectance near 633 nm missed the measured one by 4 percentage points in the median, but by 19 to 28 in copper, TiN and AuAl₂, and in an earlier test by 38 in VN."}, "notes": ["The spectrum is that of independent particles, without local fields or spin–orbit coupling. The free electrons' damping isn't calculated, but taken as 0.1 eV. The transitions between bands are smeared by 0.1 eV, and their lifetimes, which would smooth peaks and dips, are left out.", "A reflectance is a flat surface's at normal incidence, and the colour is that of its mirror reflection in daylight. They and ε are means over polarisations. The film is free-standing and has that mean ε, and the sunlight is AM1.5G. The sphere is far smaller than the wavelength, and a value for a range is a mean over photon energy.", "These are the figures of the magnetic order that is given, and can change much with that order. The plasma energy and colour can be far off if the moments are false.", "The lowest plasmon is taken as the first energy at which ε₁ rises through zero with an ε₂ under 2, or under 5 if that zero is sharp. The strongest peak of energy loss can lie far higher. Over 8 eV ε₁ often grazes zero, so the plasmon can be many eV wide, and another zero could have counted. Its energy hasn't been tested against measurement."], "caution": "The crystal's structure or ground state is in some doubt; see the notes after the results.", "structure": {"cell": {"a": 4.039, "c": 12.081}, "sites": [["Ti", "1a", 0, 0, 0], ["Ti", "2e", 0, 0.5, 0.5], ["Ti", "2g", 0, 0, 0.3316], ["Ti", "4i", 0, 0.5, 0.1652], ["Ga", "1c", 0.5, 0.5, 0], ["Al", "2h", 0.5, 0.5, 0.3328]], "relaxed_in": "r²SCAN", "starting_structure": "a calculated one from the Alexandria database"}, "values": {"unscreened_plasma_energy_of_free_electrons_eV": 2.73, "least_unscreened_plasma_energy_over_polarisations_eV": 2.57, "polarisation_of_plasmon_and_onset": "none, as they are those of the mean ε", "lowest_plasmon_eV": 16.47, "interband_onset_eV": null, "reflectance_percent": {"450 nm": 54, "550 nm": 56, "633 nm": 57, "650 nm": 56}, "permittivity_at_633_nm": {"ε1": -0.45, "ε2": 24}, "interband_ε2": {"0.5 eV": 83, "0.75 eV": 70, "1 eV": 49, "1.25 eV": 35, "1.5 eV": 24, "2 eV": 23, "3 eV": 15, "5 eV": 8.3}, "plasmonic_quality_−ε1/ε2_at_633_nm": 0.02, "colour_CIELAB": {"L*": 80, "a*": -2, "b*": 2, "C*": 2}, "sunlight_absorbed_by_an_opaque_piece_percent": 39, "daylight_through_a_10_nm_film_percent": 20, "width_of_hyperbolic_range_eV": 0.0, "absorption_of_a_small_sphere_in_water_um2_per_um3": {"400 to 700 nm": 14, "700 to 1350 nm": 4.9}, "mean_interband_ε2_from_800_to_2500_nm": 50}, "ground_state": {"method": "r²SCAN", "program": "dft", "energy_above_hull_meV_per_atom": 24, "magnetic_order": "antiferromagnetic", "kind_of_order_is_decided_in_this_method": false}, "notes_on_the_results": {"notes": ["The free electrons' plasma energy is 2.73 eV (2.8 across c and 2.6 along c). The mean ε₁ first rises through zero at 0.42 eV, but with an ε₂ of 97 that is too damped to count as a plasmon. The lowest zero that is sharp, or has little loss, is the plasmon at 16.47 eV.", "Up to 8 eV, the mean ε₂ of the transitions between bands has local peaks of 8.4 at 5.4 eV and 7.4 at 6.4 eV. It is already over 1 at 0.3 eV, the lowest energy that is looked at, so no onset is given. A clear window, in which it stays under 1 just above the plasmon, is looked for only where the plasmon lies under 5 eV.", "At 633 nm, by axis, ε is −0.76 + 24i across c and 0.16 + 23i along c.", "Between 0.5 and 5 eV, a small sphere of it in water absorbs with its most prominent peak at 4.60 eV, where its cross-section for each volume is 68 μm² per μm³ and ε is −1.5 + 6.4i. The sphere's plasmon needs ε₁ near −3.5 and a small ε₂.", "From 0.63 eV to 0.73 eV, ε₁ is negative for one polarisation and positive for another, and that is the widest of several such stretches. But to count as hyperbolic it has to be larger in size than ε₂ in both, and no such range is 0.05 eV wide. Within that stretch it comes nearest at 0.68 eV, where ε is 3.1 + 74i across c and −3.9 + 82i along c.", "The remaining notes are on the crystal's structure and ground state.", "The magnetic order is undecided, since the lowest states are too close to rank with confidence. DFT often gives a metal weak moments that the real one lacks, so this one's may not be real."]}, "run_times": {"this_property": ["r²SCAN single point with independent-particle optics (12 atoms, 432 k-points, 169 bands, k·p interpolation between the k-points, spin-polarised): 2.3 min on 16 vCPUs (AMD EPYC)."]}}